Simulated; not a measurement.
{"formula": "V2O3(OH)2", "space_group": "C2/m", "property": "magnetic ground state among collinear orders", "method": {"name": "r²SCAN+U+rVV10 (U = 1 eV on V)", "program": "dft", "known_error": "On oxides and halides with a U in our tests, it told rightly whether a magnet has a net moment or is an antiferromagnet in 158 of 184, missed measured ordered moments by 0.3 μB on average, and gave an order to 10 of 11 that really have none. Its competing phases and elements may have used one too. Put on one zero, their energies agreed within 0.13 meV per atom in nine of ten, but about one magnetic run in fifty ended in another state."}, "notes": ["The moments are spins alone, and a site's is that within a sphere whose radius is about 0.4 of its atom's shortest bond.", "A label such as O1 counts that element's sites, in the structure's order.", "A U can give moments to a compound with one d electron that really has none, as it does the metal SrVO₃, and VO₂, whose ions really pair."], "caution": "Some of these results are doubtful; see the notes after them.", "structure": {"cell": {"a": 11.591, "b": 2.995, "c": 4.919, "beta": 92.39}, "sites": [["V", "4i", 0.1441, 0, 0.8905], ["O", "2a", 0, 0, 0], ["O", "4i", 0.3116, 0, 0.8629], ["O", "4i", 0.3698, 0, 0.3604], ["H", "4i", 0.3558, 0, 0.5601]], "relaxed_in": "r²SCAN+U+rVV10 (U = 1 eV on V)", "starting_structure": "a calculated one from the Materials Project"}, "values": {"magnetic_order": "ferromagnetic", "kind_of_order_is_decided_in_this_method": false, "net_moment_μB_per_formula_unit": 2.0, "magnetisation_T": 0.27, "site_moments_μB": {"V": 0.79, "O1": -0.1}, "list_of_orders": [{"order": "parallel spins", "energy_meV_per_magnetic_atom": 0}, {"order": "spins opposed in none of the V–V pairs at 3.03 Å, none at 3.55 Å and all at 4.88 Å", "energy_meV_per_magnetic_atom": 0.6}, {"order": "spins opposed in all of the V–V pairs at 3.03 Å, none at 3.55 Å and none at 4.88 Å", "energy_meV_per_magnetic_atom": 2.4}, {"order": "spins opposed in all of the V–V pairs at 3.03 Å, none at 3.55 Å and all at 4.88 Å", "energy_meV_per_magnetic_atom": 2.6}, {"order": "spins opposed in none of the V–V pairs at 3.03 Å, all at 3.55 Å and none at 4.88 Å", "energy_meV_per_magnetic_atom": 3.2}]}, "ground_state": {"method": "r²SCAN+U+rVV10", "program": "dft", "energy_above_hull_meV_per_atom": 43}, "notes_on_the_results": {"notes": ["By their coarse meshes of k-points, the list's energies can be several meV off.", "The magnetic order is undecided, since the lowest states are too close to rank with confidence. One of them has opposed spins and no net moment, and the values are for another. The pairs that O bridges at over 140° are V–O–V at 3.55 Å (180°).", "This is the lowest state found from 14 collinear starts. The list's distances and energies, per V, are from rougher runs with fewer k-points, on the structure relaxed from parallel spins. With the two compared states relaxed and with the full k-points, the best other state lies 0.6 meV per V higher. The gap depends on the order: in r²SCAN+U+rVV10 and on the same k-points, another state, with opposed spins and no net moment, has a gap that is 0.11 eV wider. In the rougher runs, an opposed order at +3.5 meV per V has a gap in r²SCAN+U+rVV10 that is 0.40 eV wider than parallel spins'. The list leaves out further states, from +3.5 up.", "The electrons with a U may settle in several states, and this is the lowest that a search found in this cell."]}}